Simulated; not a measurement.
{"formula": "MnPd4Sb", "space_group": "C2/m", "property": "magnetocrystalline anisotropy and orbital moments", "method": {"name": "r²SCAN with spin–orbit coupling, in the projected form, by second variation, summed by tetrahedra", "program": "dft", "known_error": "On 20 ferromagnetic metals in our tests, given their measured structures and orders, it had the measured easy direction for 16 and the anisotropy constant within a factor of two for 10, but another order can reverse its sign. r²SCAN has no unique form for spins that can tilt. On 60 random magnets with small cells, in the DFT code but with smearing, older PAW data and coarser k-meshes, the spin–orbit part in its multicollinear form, which we trust less, differed from the projected form's by a median of 21%, and had the other sign for 6. In the projected form, second variation came within 10% of self-consistent runs for 56 of the 58 of those that had both."}, "notes": ["The anisotropy is for 0 K, and includes the dipolar energy. We haven't tested the orbital moments against measurements.", "An element's sites are numbered as they come in the structure.", "The remaining notes are on the crystal's structure and ground state.", "r²SCAN can give a metal moments that are too large, or that the real one lacks, and can choose the wrong order."], "values": {"anisotropy_constant_MJ_per_m3": 0.038, "anisotropy_energy_meV_per_magnetic_atom": 0.023, "easy_axis": "b", "hard_axis": "[1 0 −0.84]", "direction_is_clear_of_the_k_point_error": true, "orbital_moments_μB": {"spins along b": {"Mn": 0.02, "Pd1": 0.007}, "spins along [0.88 0 1]": {"Mn": 0.012, "Pd1": 0.009}}}, "structure": {"cell": {"a": 4.619, "b": 9.034, "c": 4.623, "beta": 99.06}, "sites": [["Mn", "2a", 0, 0, 0], ["Pd", "4g", 0, 0.3402, 0], ["Pd", "4h", 0, 0.1586, 0.5], ["Sb", "2d", 0, 0.5, 0.5]], "relaxed_in": "r²SCAN", "starting_structure": "a calculated one from the Alexandria database"}, "ground_state": {"method": "r²SCAN", "program": "dft", "energy_above_hull_meV_per_atom": 48, "magnetic_order": "antiferromagnetic"}, "notes_on_the_results": {"notes": ["In the calculated order, spins are opposed in half of the Mn–Mn pairs at 4.62 Å and in none at 5.07 Å. The real crystal's pattern can be another.", "Spin–orbit coupling is added to the collinear state by second variation. In r²SCAN the spin moments within atomic spheres are Mn ±4.19, Pd1 ±0.10 μB.", "The easiest direction is b. Spins along [0.88 0 1] cost 0.0226 meV per magnetic atom more, and along [1 0 −0.84], the hardest, 0.2077. The barrier between the first two is K = 0.0380 MJ/m³, to within about 0.0162 from the k-points and how they are summed.", "In meV per magnetic atom, the energy along [0.88 0 1] less that along b is made of −0.024 from spin–orbit coupling in second variation with smearing, −0.004 from removing the smearing and +0.051 from the dipolar fields between the atoms (without a sample's shape). Half the change in each element's spin–orbit energy is Mn −0.055, Pd +0.039, Sb −0.019. That splits what two elements cause together equally between them, and would add up to the first part if second order were exact.", "Orbital moments are means over a site's atoms, projected on orthogonalised (Löwdin) atomic orbitals, in second variation, and positive where parallel to the atom's spin.", "The dipolar part is summed over the spin density of the run without spin–orbit coupling. It leaves out each atom's field on itself, taking an atom to be all the points that lie nearest to it.", "In its projected form, r²SCAN sees the spin density only along the direction that is being tested, so a tilt of the spins away from that direction has no exchange field.", "The finest k-mesh has 1,960 points. The directions' energies are summed on it by tetrahedra, which have no smearing but converge more slowly with the k-mesh. The density, the spin and orbital moments and the elements' shares have a Gaussian smearing of 0.1 eV. The PAW data and the cutoff, of 528 eV, are the defaults of the DFT code."]}, "run_times": {"this_property": ["r²SCAN single point (12 atoms, 245 k-points, spin-polarised): 36 s on 8 vCPUs (Intel Xeon).", "NumPy and SciPy, dipolar sum over the spin density: 5 s on 8 vCPUs (Intel Xeon).", "r²SCAN single point with force-theorem magnetic anisotropy, continued from the converged state (12 atoms, 245 k-points, 1,960-point k-mesh for the non-self-consistent bands, spin-polarised): 6.8 min on 8 vCPUs (Intel Xeon).", "Together these used 60 vCPU-minutes."]}}